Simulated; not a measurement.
{"formula": "LiPaPd2As2", "space_group": "P-3m1", "property": "electric field gradients and quadrupole couplings", "method": {"name": "r²SCAN", "program": "dft", "known_error": "In our tests on 74 crystals, 83 quadrupole couplings of various elements lay typically 10% from the measured ones, and within 25% four times in five, though small ones can be far off."}, "notes": ["The gradients are for atoms at rest. Vzz is the tensor's principal value of largest size. A coupling is the size of eQVzz/h, for the isotope's tabulated quadrupole moment Q (Stone, IAEA, INDC(NDS)-0833, 2021).", "Spin–orbit coupling is left out, which can move the gradients at and beside Pa. In our tests it moved some heavy elements' by next to nothing, and Bi's in Bi₂Se₃ by over half.", "The remaining notes are on the crystal's structure and ground state.", "Few compounds of Pa have been made, so a missing competing phase is likelier than usual.", "The ground state's two gaps alone don't show whether spin–orbit coupling has inverted the bands.", "With spin–orbit coupling a gap in r²SCAN is usually too narrow, unless the bands are inverted, so it needn't be nearer the real one than the gap without."], "caution": "The crystal's structure or ground state is in some doubt; see the notes after the results.", "values": {"sites": {"Li": {"Vzz_1e21_V_per_m2": 0.08, "asymmetry": 0.0, "isotope": "7Li", "quadrupole_coupling_size_MHz": 0.077, "highest_NQR_line_MHz": 0.039}, "Pa": {"Vzz_1e21_V_per_m2": null}, "Pd": {"Vzz_1e21_V_per_m2": null}, "As": {"Vzz_1e21_V_per_m2": 4.62, "asymmetry": 0.0, "Vzz_axis": "along c (towards a neighbouring Pd)", "isotope": "75As", "quadrupole_coupling_size_MHz": 34.7, "highest_NQR_line_MHz": 17.4}}}, "structure": {"cell": {"a": 4.233, "c": 6.672}, "sites": [["Li", "1a", 0, 0, 0], ["Pa", "1b", 0, 0, 0.5], ["Pd", "2d", "1/3", "2/3", 0.1605], ["As", "2d", "1/3", "2/3", 0.7409]], "relaxed_in": "r²SCAN", "starting_structure": "a calculated one from the Alexandria database"}, "ground_state": {"method": "r²SCAN", "program": "dft", "energy_above_hull_meV_per_atom": 0, "magnetic_order": "none"}, "notes_on_the_results": {"notes": ["In 10²¹ V/m², Vzz comes out as +7.6 (asymmetry 0.00) at Pa. That isn't given as a value, since the f shell may be partly filled, and this calculation can't be relied on for which of its orbitals are filled.", "In 10²¹ V/m², Vzz comes out as +3.66 (asymmetry 0.00) at Pd. That isn't given as a value, since it's what is left of large parts that cancel, on which our codes have disagreed.", "By Löwdin's projections, As's p orbital along the axis of Vzz holds 1.22 electrons, and the two across it 1.26 each on average. These counts move charge from anions to cations, so they compare only between sites with like neighbours, and to about 0.03 electron. In our tests an imbalance of under 0.2 electron followed the gradient poorly.", "The remaining notes are on the crystal's structure and ground state.", "In r²SCAN, a gap as narrow as this crystal's is often half the real one, or less."]}, "run_times": {"this_property": ["r²SCAN single point with electric field gradients (6 atoms, 450 k-points): 35 s on 4 vCPUs (Intel Xeon).", "r²SCAN single point (6 atoms, 450 k-points): 29 s on 4 vCPUs (Intel Xeon).", "Together these used 4.3 vCPU-minutes."]}}